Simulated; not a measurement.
{"formula": "Na6CoBr8", "space_group": "R-3m", "property": "effective masses", "method": {"name": "r²SCAN+U+rVV10 without spin–orbit coupling or phonons, as the bare bands' conductivity masses, averaged over each edge's carriers at 300 K", "program": "The DFT code and BoltzTraP2 26.3.1"}, "notes": ["A carrier's mass is the harmonic mean over directions.", "The distance to the next band is the least at one k-point, among the states within 0.1 eV of the edge.", "The masses are averaged over magnetic domains.", "The moments are held in their order, which a real crystal may have lost at 300 K. Another order, even of nearly the same energy, can halve or double a heavy mass.", "Values are capped at 50 mₑ. A heavier mass is only rough, and the interpolation's noise can make it far too light.", "These masses can depend strongly on the U, and with the same U two codes differed by a quarter in one of our tests. Real carriers in such a crystal may hop as small polarons, which are left out.", "The remaining notes are on the crystal's structure and ground state.", "In our tests on five chlorides and bromides, the gap in r²SCAN with a U was up to 1.5 eV too narrow.", "r²SCAN+U+rVV10 can choose the wrong magnetic order, or give one to a crystal that really has none.", "With a U, an order of the d orbitals can distort a crystal far more than it really does."], "caution": "Some of these results are doubtful; see the notes after them.", "values": {"electron_mass_mₑ": "over 50", "electron_masses_by_direction_mₑ": {"in the ab plane": "over 50", "along c": "over 50"}, "electron_density_of_states_mass_mₑ": 18, "effective_density_of_conduction_states_at_300_K_per_cm3": 1.9e+21, "distance_to_the_next_conduction_band_of_its_spin_eV": 0.41, "hole_mass_mₑ": 3.0, "hole_masses_by_direction_mₑ": {"in the ab plane": 3.0, "along c": 2.9}, "hole_density_of_states_mass_mₑ": 3.5, "effective_density_of_valence_states_at_300_K_per_cm3": 1.6e+20, "distance_to_the_next_valence_band_of_its_spin_eV": 0.05}, "structure": {"cell": {"a": 8.27, "c": 20.154}, "sites": [["Na", "9d", 0.5, 0, 0.5], ["Na", "9e", 0.5, 0, 0], ["Co", "3a", 0, 0, 0], ["Br", "6c", 0, 0, 0.2499], ["Br", "18h", 0.1515, 0.8485, 0.0755]], "relaxed_in": "r²SCAN+U+rVV10 (U = 2.3 eV on Co)", "starting_structure": "a calculated one, made by putting other elements into a structure from the Materials Project or the Crystallography Open Database and relaxing it with the learned potential PET-OMat"}, "ground_state": {"method": "r²SCAN+U+rVV10", "program": "dft", "energy_above_hull_meV_per_atom": 14, "magnetic_order": "antiferromagnetic"}, "notes_on_the_results": {"notes": ["Electrons: 290 mₑ in the ab plane and 3000 along c, with a harmonic mean of 410. Their density-of-states mass, with all bands and valleys, is 17.9 mₑ. At the edge's own wavevector, the next band of its spin lies 0.54 eV higher. Among the states within 0.1 eV of the edge, that vertical distance falls to about 0.41 eV.", "The magnetic cell is twice as large as the crystal's primitive cell. That folds the bands, so the next band can be the same one, brought from another wavevector.", "The remaining notes are on the crystal's structure and ground state.", "The crystal's structure is within 0.1 Å of space group Fm-3m.", "The crystal's relaxation began in space group Fm-3m with 15 atoms in the primitive cell, and didn't keep that symmetry.", "The spins lie 8.2 Å or more apart and hardly couple, so they would be paramagnetic at all but the lowest temperatures."], "on_the_method": {"known_error": "We have no test on magnets or on bands as narrow as its electrons' and holes', whose masses depend strongly on the functional and the U, and whose real carriers often hop as small polarons."}}, "run_times": {"this_property": ["r²SCAN+U+rVV10 single point with band energies, 6 runs (30 atoms, 64 k-points, spin-polarised): from 17 s (bands at 2 k-points) to 3.4 min (bands at 320 k-points) on 16 vCPUs, summing to 9.3 min.", "BoltzTraP2, band interpolation and Boltzmann transport (30 atoms, 20 bands, 419 irreducible k-points): 6 s on 4 vCPUs (AMD EPYC).", "Together these used 2.5 vCPU-hours."]}}